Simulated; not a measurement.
{"series": "Capture at the levels of Sr_Hf in polar orthorhombic HfO₂", "what_changes": "the charge", "about": "These values are gathered from the members' own records, and the series may have further members that aren't given here. A pair of members is compared in the methods that have both. The methods disagree on it if two put it in opposite orders, each by more than any stated margin, and it's otherwise too close to tell if one is within that margin. Signs are counted likewise. A percentage is null where the mean size is within the margin. Agreement between methods doesn't show that they're right.", "quantities": [{"quantity": "the level above the valence band, in eV", "methods_and_checks": ["DFT, in supercells of 120 to 224 sites, with the screened hybrid HSE06, r²SCAN with 1/ε∞ of exact exchange (DD-r²SCAN), the middle-range hybrid HISS and plain r²SCAN. Each has its own band edges and its own curves, along the line between the two charges' minima. A small v is a vacancy. HSE06's levels passed their lab check, missing 55 measured ones, mostly in Si, Ge and GaN, by 0.13 eV on average (10% of the gap), while HISS's and r²SCAN's failed it. HSE06's differences within a host missed by 0.14 eV, nearly their own mean size, its only three in oxides were about 0.4 eV too shallow, and no gate oxide or silicon nitride was checked."], "members": [{"member": "(+2/+1)", "note": "Its own record has further notes. It's outside the gap in r²SCAN. The search for starts, in HSE06 or r²SCAN, met a state well under its own lowest Sr_Hf(+2), at this charge or another, in which the host had rearranged further or another defect had formed. That state wasn't taken as a start. The search for starts, in HSE06 or r²SCAN, met a state well under its own lowest Sr_Hf(+1), at this charge or another, in which the host had rearranged further or another defect had formed. That state wasn't taken as a start.", "HSE06": 0.61, "DD-r²SCAN": 1.03, "HISS": 1.14, "r²SCAN": -0.03}, {"member": "(+1/0)", "note": "Its own record has further notes. The search for starts, in HSE06 or r²SCAN, met a state well under its own lowest Sr_Hf(+1), at this charge or another, in which the host had rearranged further or another defect had formed. That state wasn't taken as a start.", "HSE06": 0.72, "DD-r²SCAN": 1.13, "HISS": 1.21, "r²SCAN": 0.08}, {"member": "(0/-1)", "note": "-1 is never the stable charge. Its own record has further notes.", "HSE06": 1.3, "DD-r²SCAN": 1.52, "HISS": 1.86}, {"member": "(-1/-2)", "note": "-1 is never the stable charge.", "HSE06": 1.09, "DD-r²SCAN": 1.5, "HISS": 1.56, "r²SCAN": 0.43}]}, {"quantity": "the mean of the two charges' relaxation energies, in eV", "methods_and_checks": ["DFT, in supercells of 120 to 224 sites, with the screened hybrid HSE06, r²SCAN with 1/ε∞ of exact exchange (DD-r²SCAN), the middle-range hybrid HISS and plain r²SCAN. Each has its own band edges and its own curves, along the line between the two charges' minima. A small v is a vacancy. These missed their lab check: 20 in HSE06, mostly in GaN, were too large by 0.17 eV on average (53% of their mean), as an offset and not a factor, though changes within a host were good to 28%."], "members": [{"member": "(+2/+1)", "note": "Its own record has further notes. HSE06's, DD-r²SCAN's and r²SCAN's rest on an extended curve.", "HSE06": 1.3, "DD-r²SCAN": 1.36, "HISS": 1.45, "r²SCAN": 0.92}, {"member": "(+1/0)", "note": "Its own record has further notes. HSE06's, DD-r²SCAN's and r²SCAN's rest on an extended curve.", "HSE06": 1.3, "DD-r²SCAN": 1.36}, {"member": "(0/-1)", "note": "-1 is never the stable charge. Its own record has further notes. HSE06's, DD-r²SCAN's, HISS's and r²SCAN's rest on an extended curve. In r²SCAN the relaxation energy of Sr_Hf(0) is from a calculated point that the curves leave out, where the carrier has partly spread.", "HSE06": 3.26, "DD-r²SCAN": 3.34, "HISS": 3.9}, {"member": "(-1/-2)", "note": "-1 is never the stable charge. HSE06's, DD-r²SCAN's and r²SCAN's rest on an extended curve.", "HSE06": 1.43, "DD-r²SCAN": 1.51, "HISS": 1.59, "r²SCAN": 1.13}]}, {"quantity": "the classical barrier to capturing an electron, in eV, where the level is in the gap and the curves give one under 2.5", "methods_and_checks": ["DFT, in supercells of 120 to 224 sites, with the screened hybrid HSE06, r²SCAN with 1/ε∞ of exact exchange (DD-r²SCAN), the middle-range hybrid HISS and plain r²SCAN. Each has its own band edges and its own curves, along the line between the two charges' minima. A small v is a vacancy. These missed their lab check: half of 16 in HSE06 were 0.12 to 2.3 eV where the measured activation energy is under 0.09, so a high one doesn't show that the real capture is slow."], "members": [{"member": "(+2/+1)", "note": "Its own record has further notes. HSE06's is over 2.5."}, {"member": "(+1/0)", "note": "Its own record has further notes. r²SCAN's rests on an extended curve."}, {"member": "(0/-1)", "note": "-1 is never the stable charge. Its own record has further notes. HSE06's is 0.0 to 0.2, by where the extension begins. HISS's rests on an extended curve.", "HISS": 0.0}, {"member": "(-1/-2)", "note": "-1 is never the stable charge. DD-r²SCAN's rests on an extended curve."}]}, {"quantity": "the classical barrier to capturing a hole, in eV, where the level is in the gap and the curves give one under 2.5", "methods_and_checks": ["DFT, in supercells of 120 to 224 sites, with the screened hybrid HSE06, r²SCAN with 1/ε∞ of exact exchange (DD-r²SCAN), the middle-range hybrid HISS and plain r²SCAN. Each has its own band edges and its own curves, along the line between the two charges' minima. A small v is a vacancy. These missed their lab check: half of 16 in HSE06 were 0.12 to 2.3 eV where the measured activation energy is under 0.09, so a high one doesn't show that the real capture is slow."], "members": [{"member": "(+2/+1)", "note": "Its own record has further notes. HSE06's and DD-r²SCAN's rest on an extended curve.", "HSE06": 0.08, "DD-r²SCAN": 0.01, "HISS": 0.02}, {"member": "(+1/0)", "note": "Its own record has further notes. HSE06's, DD-r²SCAN's and r²SCAN's rest on an extended curve.", "HSE06": 0.05, "DD-r²SCAN": 0.0, "HISS": 0.01}, {"member": "(0/-1)", "note": "-1 is never the stable charge. Its own record has further notes."}, {"member": "(-1/-2)", "note": "-1 is never the stable charge. HSE06's, DD-r²SCAN's, HISS's and r²SCAN's rest on an extended curve.", "HSE06": 0.0, "DD-r²SCAN": 0.01, "HISS": 0.0, "r²SCAN": 0.07}]}]}